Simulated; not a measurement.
{"formula": "C9H10CuN6O", "space_group": "P-1", "property": "Bader charges", "method": {"name": "r²SCAN+rVV10, with Bader's analysis of the density", "program": "our DFT code", "known_error": "In our tests on over 100 crystals, our DFT code's and VASP's mean charges of an element differed by 0.01 e in the median, and by about 0.3 e at most, in perchlorates, where our DFT code's match a calculation with all the electrons."}, "notes": ["Sites are numbered by element in the order of the structure's list, and are given only where an element's atoms differ by 0.05 e or more.", "A Bader charge is not an oxidation state: in a salt it's usually smaller, and in an alloy it also counts how the atoms share the space.", "Our own script averages the atoms' charges, and gives any maximum of the density on a bond between two like atoms of a non-metal or metalloid to those atoms.", "The remaining notes are on the crystal's structure and ground state.", "r²SCAN makes azides too stable beside N₂. So an azide can seem stable though the real one would release energy by giving off N₂.", "r²SCAN binds monovalent Cu in oxides too weakly against divalent Cu and the metal, by about 0.1 eV for each Cu atom in our test against measurement. So it makes Cu₂O unstable against CuO and Cu, though the real one is stable.", "Without a U, the gap in r²SCAN+rVV10 of a compound with moments on an open d shell can be several times too narrow.", "r²SCAN+rVV10 can choose the wrong magnetic order, or give one to a crystal that really has none."], "caution": "The crystal's structure or ground state is in some doubt; see the notes after the results.", "structure": {"cell": {"a": 7.058, "b": 8.732, "c": 9.684, "alpha": 65.44, "beta": 70.66, "gamma": 80.3}, "sites": [["Cu", "2i", 0.1687, 0.0652, 0.0315], ["C", "2i", 0.0193, 0.5941, 0.7515], ["C", "2i", 0.0797, 0.3084, 0.1473], ["C", "2i", 0.306, 0.9662, 0.4182], ["C", "2i", 0.3383, 0.8318, 0.3709], ["C", "2i", 0.4239, 0.8957, 0.8099], ["C", "2i", 0.4219, 0.5466, 0.2566], ["C", "2i", 0.427, 0.1043, 0.3266], ["C", "2i", 0.4612, 0.2983, 0.8228], ["C", "2i", 0.4911, 0.8387, 0.2341], ["O", "2i", 0.014, 0.1629, 0.1876], ["N", "2i", 0.0485, 0.8457, 0.1323], ["N", "2i", 0.0456, 0.2093, 0.7296], ["N", "2i", 0.1373, 0.27, 0.5982], ["N", "2i", 0.2352, 0.378, 0.0217], ["N", "2i", 0.3073, 0.2698, 0.9478], ["N", "2i", 0.3927, 0.0248, 0.855], ["H", "2i", 0.0291, 0.352, 0.3562], ["H", "2i", 0.0215, 0.5372, 0.1851], ["H", "2i", 0.1816, 0.6033, 0.7172], ["H", "2i", 0.1897, 0.9623, 0.5261], ["H", "2i", 0.2471, 0.7221, 0.4388], ["H", "2i", 0.2619, 0.5746, 0.2979], ["H", "2i", 0.3259, 0.7905, 0.8858], ["H", "2i", 0.4059, 0.2102, 0.3611], ["H", "2i", 0.4663, 0.4594, 0.3618], ["H", "2i", 0.4473, 0.4846, 0.1746]], "relaxed_in": "r²SCAN+rVV10", "starting_structure": "a measured one from the Crystallography Open Database"}, "values": {"mean_charges_e": {"Cu": 1.11, "C": 0.33, "O": -1.2, "N": -0.61, "H": 0.08}, "charges_of_unlike_sites_e": {"C1": -0.03, "C2": 1.37, "C3": -0.02, "C4": -0.02, "C5": 0.55, "C6": -0.02, "C7": -0.01, "C8": 0.65, "C9": 0.49, "N1": -0.4, "N2": -0.22, "N3": -0.08, "N4": -0.76, "N5": -0.87, "N6": -1.32, "H1": 0.06, "H2": 0.06, "H3": 0.03, "H4": 0.12, "H5": 0.08, "H6": 0.06, "H7": 0.12, "H8": 0.09, "H9": 0.04, "H10": 0.08}, "mean_basin_volumes_Å3": {"Cu": 10.6, "C": 9.4, "O": 15.8, "N": 13.5, "H": 6.3}}, "ground_state": {"method": "r²SCAN+rVV10", "program": "our DFT code", "energy_above_hull_meV_per_atom": 276, "magnetic_order": "ferromagnetic", "kind_of_order_is_decided_in_this_method": false}, "notes_on_the_results": {"notes": ["The remaining notes are on the crystal's structure and ground state.", "Its volume ends 10% smaller and its cell's a ends 7% shorter than in the measured structure from which it began. The calculation leaves out thermal and zero-point expansion.", "The magnetic order is undecided, since the lowest states are too close to rank with confidence."]}, "run_times": {"this_property": ["Our DFT code, r²SCAN+rVV10 single point with Bader charges (54 atoms, 96 k-points, spin-polarised): 2.2 min on 16 vCPUs (Intel Xeon)."]}}